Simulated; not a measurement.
{"formula": "Sr3ZnGa2", "space_group": "Cmmm", "property": "relaxed structure and formation energy", "method": {"name": "r²SCAN", "program": "dft", "known_error": "On alloys and other crystals with few anions or none in our tests, it missed measured formation enthalpies by 0.05 eV per atom and volumes by 1.5% on average. Its competing phases and elements may have used any of our builds. Put on one zero, their energies agreed within 0.13 meV per atom in nine of ten, but about one magnetic run in fifty ended in another state."}, "notes": ["A learned potential took the relaxation's first steps, and DFT finished it. No distortion of lower symmetry was looked for, except any that an order of spins or orbitals brings, so the crystal may be unstable against one.", "The hull is built from a list of measured and predicted phases of these elements, in the same method. Most of those were relaxed by a learned potential and then loosely by DFT, which in a few left the potential's cell as it was.", "The states at the Fermi level are averaged over about 0.1 eV.", "A label such as Sr1 counts that element's sites, in the structure's order.", "The formation energy is relative to fcc Sr (ferromagnetic in r²SCAN, unlike the real metal; the moments lower that metal by about 8 meV per Sr atom), hcp Zn and α-Ga.", "Our list of phases has no other structure of this formula, so none was compared."], "values": {"formation_energy_eV_per_atom": -0.319, "energy_above_hull_meV_per_atom": 89, "cohesive_energy_eV_per_atom": 2.41, "band_gap_eV": 0.0, "states_at_fermi_level_per_eV_per_atom": 0.59, "unenhanced_sommerfeld_coefficient_mJ_per_K2_per_mol_of_atoms": 1.39, "density_g_per_cm3": 4.42, "volume_Å3_per_atom": 29.28, "magnetic_order": "none", "dimensions_of_bonding": 3, "is_polar": false, "nearest_neighbours_Å": {"Sr–Ga": 3.35, "Sr–Zn": 3.36}, "neighbours": {"Sr1": "4 Zn at 3.36 Å, 4 Ga at 3.37 Å and 6 Sr at 3.89 Å", "Sr2": "6 Ga (2 at 3.35 and 4 at 3.36 Å), 2 Zn at 3.37 Å and 6 Sr (2 at 3.87 and 4 at 3.89 Å)", "Zn": "8 Sr (4 at 3.36 and 4 at 3.37 Å) [cube]", "Ga": "8 Sr (2 at 3.35, 4 at 3.36 and 2 at 3.37 Å) [cube]"}, "shortest_distances_of_other_pairs_Å": {"Ga–Ga": 3.88, "Zn–Ga": 3.88, "Zn–Zn": 3.89}, "lowest_mixture_of_other_formulas": [{"formula": "Sr8Ga7", "space_group": "P2_13", "share_of_atoms": 0.714, "formation_energy_eV_per_atom": -0.481, "structure_is_from": "the Materials Project"}, {"formula": "SrZn", "space_group": "Pnma", "share_of_atoms": 0.143, "formation_energy_eV_per_atom": -0.201, "structure_is_from": "the Materials Project"}, {"formula": "SrZn2", "space_group": "Imma", "share_of_atoms": 0.143, "formation_energy_eV_per_atom": -0.246, "structure_is_from": "the Materials Project"}], "energy_above_that_mixture_meV_per_atom": 89}, "structure": {"cell": {"a": 5.488, "b": 16.481, "c": 3.885}, "sites": [["Sr", "2a", 0, 0, 0], ["Sr", "4i", 0, 0.3327, 0], ["Zn", "2c", 0.5, 0, 0.5], ["Ga", "4j", 0, 0.1668, 0.5]], "relaxed_in": "r²SCAN", "before_relaxation": {"source": "a guess, made by putting other elements into a known structure and scaling its cell", "space_group": "Cmmm", "cell": {"a": 5.493, "b": 16.475, "c": 3.905}, "sites": [["Sr", "2a", 0, 0, 0], ["Sr", "4i", 0, 0.3413, 0], ["Zn", "2c", 0.5, 0, 0.5], ["Ga", "4j", 0, 0.1717, 0.5]]}}, "notes_on_the_results": {"notes": ["No moments survive from a start with parallel spins."]}, "run_times": {"relaxation_and_ground_state": ["The learned potential PET-MAD, first guess at the structure, which DFT may not use (6 atoms): 17 s on 4 vCPUs (AMD EPYC).", "r²SCAN single point, 4 runs (6 atoms): from 13 s (224 k-points, spin-polarised, light settings) to 24 s (48 k-points, spin-polarised) on 4 vCPUs (Intel Xeon), summing to 71 s.", "r²SCAN relaxation (6 atoms, 240 k-points, 4 steps): 34 s on 4 vCPUs (Intel Xeon).", "r²SCAN relaxation (6 atoms, 486 k-points, 4 steps): 9 s on 16 vCPUs (AMD EPYC).", "r²SCAN single point with band energies (6 atoms, 240 k-points, bands at 220 k-points): 7 s on 16 vCPUs (AMD EPYC).", "Together these used 12 vCPU-minutes."]}}